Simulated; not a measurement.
{"formula": "Cs4MnSbCl12", "space_group": "P4/mmm", "property": "orbital make-up of the electronic states", "method": {"name": "r²SCAN+U+rVV10 (U = 1.7 eV on Mn), with Löwdin's projections of the states", "program": "our DFT code", "known_error": "In our tests on eleven compounds of Cr to Ni, VASP's U, which acts on other orbitals than our DFT code's, gave the d states 1 to 9 points more of the valence edge, in one made the lowest empty state another band's, and moved the d states' centre up by up to 0.4 eV and the anion's p down by up to 0.6 in the five where those were compared, while another choice of orbitals often changes a share by 10 to 60% of itself."}, "notes": ["Our DFT code projects the states on free atoms' orbitals, made orthogonal by Löwdin's method, and our own script averages over energy, so counts and shares are approximate.", "A shell's centre is the mean energy of the middle 80% of its filled states, over all its element's atoms, and its marks are the means around their 10% and 90% points. Its count includes its share of the bonds, so a formally empty shell has one too.", "Energies are from the valence-band top, and states are counted down to −12 eV, or −17 for Cs 5p, Sb 5s, Sb 5p and Cl 3p. A shell may have gaps between its marks, so its centre is a mean and needn't be a level. Weight in a distant band can pull a mark far out, and the centre too.", "The U lowers the filled states of the shell that it acts on and raises the empty ones, so these figures depend on its size.", "The shares of the highest filled and the lowest empty state are means over any states that are degenerate with them. Those within 0.3 eV can differ, since a flatter band nearby can outweigh that state.", "The rest of the states lies in shells that aren't named, such as most elements' outer s, or in no orbital, as between the atoms. Most metals' empty p shells aren't projected on, so their neighbours' counts and shares take in part of that weight.", "The empty d shell of Cs isn't projected on, so the other atoms' shares take in part of that weight.", "These states are calculated without spin–orbit coupling, which would split Cs 5p and Sb 5p.", "The remaining notes are on the crystal's structure and ground state.", "In our tests on five chlorides and bromides, the gap in r²SCAN with a U was up to 1.5 eV too narrow.", "r²SCAN+U+rVV10 can choose the wrong magnetic order, or give one to a crystal that really has none."], "caution": "The crystal's structure or ground state is in some doubt; see the notes after the results.", "structure": {"cell": {"a": 7.315, "c": 9.98}, "sites": [["Cs", "4i", 0, 0.5, 0.2269], ["Mn", "1a", 0, 0, 0], ["Sb", "1d", 0.5, 0.5, 0.5], ["Cl", "2g", 0, 0, 0.2312], ["Cl", "2h", 0.5, 0.5, 0.2609], ["Cl", "4j", 0.238, 0.238, 0], ["Cl", "4k", 0.2669, 0.2669, 0.5]], "relaxed_in": "r²SCAN+U+rVV10 (U = 1.7 eV on Mn)", "starting_structure": "a guess, made by putting other elements into another crystal's structure, and relaxing or resizing it with learned potentials"}, "values": {"filled_shells": {"Cs 5p": {"electrons_per_atom": 6.0, "centre_eV": -7.08, "lower_mark_eV": -7.2, "upper_mark_eV": -6.5}, "Mn 3d": {"electrons_per_atom": 5.0, "centre_eV": -3.92, "lower_mark_eV": -4.6, "upper_mark_eV": -1.6}, "Sb 5s": {"electrons_per_atom": 0.9, "centre_eV": -10.09, "lower_mark_eV": -10.1, "upper_mark_eV": -10.1}, "Sb 5p": {"electrons_per_atom": 2.2, "centre_eV": null, "lower_mark_eV": null, "upper_mark_eV": -6.0}, "Cl 3p": {"electrons_per_atom": 5.5, "centre_eV": -2.79, "lower_mark_eV": -5.0, "upper_mark_eV": -1.2}}, "shares_within_0.3_eV_of_the_valence_band_top_percent": {"Cl 3p": 73, "Mn 3d": 24, "Sb 5s": 1, "the rest": 2}, "shares_within_0.3_eV_of_the_conduction_band_bottom_percent": {"Cl 3p": 63, "Sb 5s": 32, "Mn 3d": 1, "the rest": 4}, "shares_of_the_highest_filled_state_percent": {"Cl 3p": 75, "Mn 3d": 24, "the rest": 1}, "shares_of_the_lowest_empty_state_percent": {"Cl 3p": 61, "Sb 5s": 31, "Mn 3d": 1, "the rest": 7}}, "ground_state": {"method": "r²SCAN+U+rVV10", "program": "our DFT code", "energy_above_hull_meV_per_atom": 0, "magnetic_order": "antiferromagnetic"}, "notes_on_the_results": {"notes": ["Part of Sb 5p lies far down, among the s bands, which pull its lower mark down to −16.3 eV, and can pull its centre too, which comes out at −9.05 eV, so neither is given as a value.", "The highest energy at which Cs 5p holds most of the states is −6.90 eV, and the next band begins 0.60 eV above that.", "The remaining notes are on the crystal's structure and ground state.", "The spins lie 7.3 Å or more apart and hardly couple, so they would be paramagnetic at all but the lowest temperatures.", "The electrons with a U may settle in several states, and this is the lowest that a search found in this cell.", "The ground state's band edges weren't searched for again with spin–orbit coupling, so its gap with that may be too wide."]}, "run_times": {"this_property": ["Our DFT code, r²SCAN+U+rVV10 single point with density of states (36 atoms, 3×3×3 k-mesh, 6×6×6 k-mesh for the density of states, spin-polarised): 2.9 min on 16 vCPUs (Intel Xeon)."]}}